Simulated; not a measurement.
{"formula": "AgIn3P2Te2", "space_group": "P-4m2", "property": "second-order optical susceptibility", "method": {"name": "r²SCAN perturbation theory to third order, for the electrons at low frequency with the ions held, on the structure from r²SCAN+rVV10", "program": "The DFT code, with our own scripts for the figures over directions", "known_error": "The error of these figures isn't known, since our tests against measurement counted no such run."}, "notes": ["The response has local fields but no excitons, and keeps r²SCAN's own gap, which is about 0.4 eV on its k-mesh, though a mesh can miss the band edges.", "If spin–orbit coupling, which this response leaves out, makes the real gap narrower than r²SCAN's is without it, the electrons' response is probably larger, and if it closes or inverts the gap these values don't hold.", "The remaining notes are on the crystal's structure and ground state.", "The ground state's two gaps alone don't show whether spin–orbit coupling has inverted the bands.", "r²SCAN+rVV10 puts Cu's and Ag's filled d levels too high, so such a compound's gap is typically 0.6 to 1.1 eV too narrow, and can close.", "With spin–orbit coupling a gap in r²SCAN+rVV10 is usually too narrow, unless the bands are inverted, so it needn't be nearer the real one than the gap without."], "caution": "Some of these results are doubtful; see the notes after them.", "values": {"powder_d_pm_per_V": null, "largest_d_with_pump_and_harmonic_polarised_alike_pm_per_V": null}, "structure": {"cell": {"a": 4.301, "c": 12.629}, "sites": [["Ag", "1a", 0, 0, 0], ["In", "1d", 0, 0, 0.5], ["In", "2f", 0.5, 0.5, 0.2755], ["P", "2g", 0, 0.5, 0.3877], ["Te", "2g", 0, 0.5, 0.8642]], "relaxed_in": "r²SCAN+rVV10", "starting_structure": "a calculated one, made by putting other elements into a structure from the Materials Project or the Crystallography Open Database and relaxing it with the learned potential PET-OMat"}, "ground_state": {"method": "r²SCAN+rVV10", "program": "dft", "energy_above_hull_meV_per_atom": 25, "magnetic_order": "none"}, "notes_on_the_results": {"notes": ["This run failed a check, so its figures are only in these notes, as calculated, and aren't given as values. In r²SCAN+rVV10 the least direct gap is only 0.33 eV, under our limit of 0.7 eV, below which a response of third order depends strongly on the gap, and may not be converged.", "d = χ⁽²⁾/2 in pm/V, with x, y and z along a, b and c: d₃₁ = +95.7, and symmetry gives the rest.", "Kurtz and Perry's root mean square over orientations, as for a powder, is 80.9 pm/V. With the pump and its harmonic polarised alike, d reaches 111 pm/V, at θ = 55° from z and φ = 0° from x.", "The electrons' refractive index at low frequency is 3.220 for light polarised across c and 3.204 along it. Miller's ratio, the powder's d over the cube of the mean susceptibility of 9.33, is 0.100 pm/V. The run bounds its own numerical error at 0.08 pm/V in an entry of d."]}, "run_times": {"this_property": ["r²SCAN DFPT Raman tensors and χ⁽²⁾ with their ground state (8 atoms, 72 k-points, 2,400-point k-mesh for the density and further k-points of its own for the field's response): 9.7 min on 16 vCPUs (AMD EPYC)."]}}